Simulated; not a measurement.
{"formula": "Sr2YFeO5", "space_group": "Cmc2_1", "property": "band gap", "method": {"name": "HSE06, without phonons or spin–orbit coupling", "program": "dft", "known_error": "In our tests on 44 magnetic insulators of 3d metals, HSE06 missed the measured gap, mostly an edge of absorption, by 0.7 eV on average, and was usually too wide."}, "notes": ["Whether the gap is direct is judged in the zone of the magnetic cell, which is twice as large as the crystal's primitive cell and folds its bands.", "Excitations within a partly filled d shell can absorb light far below this gap.", "The remaining notes are on the crystal's structure and ground state.", "r²SCAN+U can choose the wrong magnetic order, or give one to a crystal that really has none."], "values": {"band_gap_eV": 4.26, "gap_type": "direct", "least_direct_gap_eV": 4.26, "sizes_of_the_largest_moments_within_atomic_spheres_μB": {"Fe": 3.77, "O": 0.21}}, "structure": {"cell": {"a": 3.4, "b": 14.204, "c": 10.716}, "sites": [["Sr", "4a", 0, 0.1167, 0], ["Sr", "4a", 0, 0.1332, 0.4207], ["Y", "4a", 0, 0.2146, 0.7026], ["Fe", "4a", 0, 0.4947, 0.2358], ["O", "4a", 0, 0.0491, 0.6752], ["O", "4a", 0, 0.2881, 0.0621], ["O", "4a", 0, 0.3, 0.3394], ["O", "4a", 0, 0.3741, 0.6964], ["O", "4a", 0, 0.4979, 0.9098]], "relaxed_in": "r²SCAN+U (U = 2.5 eV on Fe)", "starting_structure": "a calculated one from the Alexandria database"}, "ground_state": {"method": "r²SCAN+U", "program": "dft", "energy_above_hull_meV_per_atom": 47, "band_gap_eV": 3.15, "magnetic_order": "antiferromagnetic"}, "run_times": {"this_property": ["HSE06 single point with band energies (36 atoms, 12 k-points, bands at 6 k-points, spin-polarised): 90 s on 16 vCPUs (AMD EPYC)."]}}